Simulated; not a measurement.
{"formula": "Ca2AgSn3", "space_group": "Cm", "property": "electric field gradients and quadrupole couplings", "method": {"name": "r²SCAN", "program": "dft", "known_error": "In our tests on 74 crystals, 83 quadrupole couplings of various elements lay typically 10% from the measured ones, and within 25% four times in five, though small ones can be far off."}, "notes": ["The gradients are for atoms at rest. Vzz is the tensor's principal value of largest size. A coupling is the size of eQVzz/h, for the isotope's tabulated quadrupole moment Q (Stone, IAEA, INDC(NDS)-0833, 2021). A site's number counts its element's sites in the structure's order.", "Spin–orbit coupling is left out, which can move the gradients at and beside Sn. In our tests it moved some heavy elements' by next to nothing, and Bi's in Bi₂Se₃ by over half."], "caution": "Some of these results are doubtful; see the notes after them.", "structure": {"cell": {"a": 11.283, "b": 5.001, "c": 7.494, "beta": 131.31}, "sites": [["Ca", "2a", 0, 0, 0], ["Ca", "2a", 0.0881, 0, 0.5928], ["Ag", "2a", 0.3723, 0, 0.1903], ["Sn", "2a", 0.3791, 0, 0.5849], ["Sn", "2a", 0.6888, 0, 0.402], ["Sn", "2a", 0.7164, 0, 0.0191]], "relaxed_in": "r²SCAN", "starting_structure": "a calculated one from the Alexandria database"}, "values": {"sites": {"Ca1": {"Vzz_1e21_V_per_m2": 0.41, "asymmetry": 0.29, "Vzz_axis": "along b", "isotope": "43Ca", "quadrupole_coupling_size_MHz": 0.406, "highest_NQR_line_MHz": 0.086}, "Ca2": {"Vzz_1e21_V_per_m2": 0.35, "asymmetry": 0.74, "Vzz_axis": "towards a neighbouring Sn", "isotope": "43Ca", "quadrupole_coupling_size_MHz": 0.347, "highest_NQR_line_MHz": 0.07}, "Ag": {"Vzz_1e21_V_per_m2": -1.62, "asymmetry": 0.93}, "Sn1": {"Vzz_1e21_V_per_m2": -13.8, "asymmetry": 0.47}, "Sn2": {"Vzz_1e21_V_per_m2": -7.74, "asymmetry": 0.5}, "Sn3": {"Vzz_1e21_V_per_m2": -13.5, "asymmetry": 0.86}}}, "ground_state": {"method": "r²SCAN", "program": "dft", "energy_above_hull_meV_per_atom": 80, "magnetic_order": "none"}, "notes_on_the_results": {"notes": ["At Ag, Sn1, Sn2 and Sn3, a coarser mesh of k-points may change the gradient by up to a quarter, or by 0.04 × 10²¹ V/m² where it is small.", "Where the asymmetry is near 1, Vzz's sign and axis say little."]}, "run_times": {"this_property": ["r²SCAN single point with electric field gradients, 2 runs (6 atoms): 27 s (1,215 k-points) and 61 s (2,560 k-points) on 16 vCPUs (Intel Xeon)."]}}